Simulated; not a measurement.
{"formula": "YPd7P2", "space_group": "I4/mmm", "property": "Bader charges", "method": {"name": "r²SCAN, with Bader's analysis of the density", "program": "our DFT code", "known_error": "In our tests on over 100 crystals, our DFT code's and VASP's mean charges of an element differed by 0.01 e in the median, and by about 0.3 e at most, in perchlorates, where our DFT code's match a calculation with all the electrons."}, "notes": ["Sites are numbered by element in the order of the structure's list, and are given only where an element's atoms differ by 0.05 e or more.", "A Bader charge is not an oxidation state: in a salt it's usually smaller, and in an alloy it also counts how the atoms share the space.", "Our own script averages the atoms' charges, and gives any maximum of the density on a bond between two like atoms of a non-metal or metalloid to those atoms.", "Electrons between the atoms, as in an electride, count as an atom's unless the density has a maximum there."], "structure": {"cell": {"a": 4.018, "c": 19.823}, "sites": [["Y", "2a", 0, 0, 0], ["Pd", "2b", 0, 0, 0.5], ["Pd", "4d", 0, 0.5, 0.25], ["Pd", "8g", 0, 0.5, 0.1087], ["P", "4e", 0, 0, 0.3252]], "relaxed_in": "r²SCAN", "starting_structure": "a calculated one from the Alexandria database"}, "values": {"mean_charges_e": {"Y": 1.75, "Pd": -0.25, "P": 0.0}, "charges_of_unlike_sites_e": {"Pd1": -0.63, "Pd2": 0.05, "Pd3": -0.3}, "mean_basin_volumes_Å3": {"Y": 13.2, "Pd": 17.2, "P": 13.1}}, "ground_state": {"method": "r²SCAN", "program": "our DFT code", "energy_above_hull_meV_per_atom": 63, "magnetic_order": "none"}, "run_times": {"this_property": ["Our DFT code, r²SCAN single point with Bader charges (10 atoms, 576 k-points): 27 s on 4 vCPUs (AMD EPYC)."]}}